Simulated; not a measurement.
{"formula": "K2WO4", "space_group": "C2/m", "property": "relaxed structure and ground state", "method": {"name": "r²SCAN+D3", "program": "dft", "in_general": "The crystal is relaxed with density functional theory in a plane-wave PAW code, using r²SCAN+D3, with spin. That is r²SCAN, a meta-GGA functional, with the D3(BJ) correction for dispersion forces. DFT starts from a learned potential's guess (PET-MAD or PET-OMat) where that lies near the starting structure, and from the starting structure too where the guess goes far. A few collinear magnetic orders are tried wherever a moment survives, and the relaxation keeps the starting symmetry unless such an order lowers it. All this is at 0 K, for perfectly ordered crystals, without zero-point energy, spin–orbit coupling or a Hubbard U. D3 adds an attraction between pairs of atoms, whose strength goes by their elements and their numbers of neighbours. It is used with Becke–Johnson damping and without its three-body term. D4 has one, but its pair terms differ too, since they depend on charges and have other fitted numbers. In the binding between layers, chains or molecules, that difference outweighed the triples in about half of 38 crystals that we compared. For some elements the pairs' strength can change abruptly with the number of neighbours, which put steps of up to 75 meV per atom in the energies of their measured crystals as we scaled the cells. Such steps turned up with Cr, Mn, Fe, Co, Ni, Ge, Mo, Tc, Ru, Pd, In, Sn, W, Re, Tl and Pb, though seldom with some of them."}, "notes": ["The dispersion term of r²SCAN+D3 can change abruptly with an atom's number of neighbours. As we scaled measured crystals' cells, this put steps of up to 8 meV per atom in the energies of some with W. We didn't check this crystal or its elements' references for such a step. One could make its cell and energy wrong."], "structure": {"cell": {"a": 12.301, "b": 6.031, "c": 7.465, "beta": 115.38}, "sites": [["K", "4i", 0.0077, 0, 0.2348], ["K", "4i", 0.3441, 0, 0.2532], ["W", "4i", 0.3254, 0, 0.7744], ["O", "4i", 0.1682, 0, 0.6143], ["O", "4i", 0.4153, 0, 0.6403], ["O", "8j", 0.142, 0.2598, 0.0734]], "relaxed_in": "r²SCAN+D3", "starting_structure": "a measured one from the Crystallography Open Database", "before_relaxation": {"space_group": "C2/m", "cell": {"a": 12.39, "b": 6.105, "c": 7.56, "beta": 115.96}, "sites": [["K", "4i", 0.01, 0, 0.235], ["K", "4i", 0.346, 0, 0.259], ["W", "4i", 0.3245, 0, 0.7725], ["O", "4i", 0.164, 0, 0.623], ["O", "4i", 0.416, 0, 0.649], ["O", "8j", 0.141, 0.261, 0.074]]}}, "values": {"volume_Å3_per_atom": 17.87, "density_g_per_cm3": 4.33, "formation_energy_eV_per_atom": -2.389, "band_gap_eV": 5.3, "least_direct_gap_eV": 5.5, "magnetic_order": "none"}, "measured": ["Measured at an unlisted temperature: a = 12.390 Å, b = 6.105 Å, c = 7.560 Å and β = 115.96° (Koster et al., Acta Crystallographica B 25, 1704, 1969; COD 2107025). The relaxed volume is 2.7% smaller. In the measured cell, the relaxed fractional coordinates put every atom within 0.10 Å of its measured place."], "notes_on_the_results": {"notes": ["Relaxed K₂WO₄: space group C2/m, 14 atoms in the primitive cell, 17.87 Å³ per atom, 4.33 g/cm³", "Neighbours: K1 has 8 O at 2.67 to 3.18 Å. K2 has 8 O at 2.64 to 3.20 Å. W has 4 O at 1.78 Å [WO₄ tetrahedron]. O1 has 1 W at 1.78 Å and 4 K (1 at 2.67, 1 at 2.84 and 2 at 3.20 Å). O2 has 1 W at 1.78 Å and 4 K (1 at 2.64, 1 at 2.72 and 2 at 3.18 Å). O3 has 1 W at 1.78 Å and 4 K at 2.74 to 2.90 Å. The shortest K–K distance is 3.43 Å and K–W 3.48 Å.", "Formation energy: −2.389 eV per atom, from bcc K (space group Im-3m), bcc W (space group Im-3m) and O₂ molecules.", "Magnetism: no moments survive from a start with parallel spins.", "Band gap (r²SCAN+D3): 5.30 eV, indirect, from the zone-boundary point k = (1, 0, −0.5) to Γ. The least direct gap is 5.50 eV, at Γ. Here k is in the reciprocal axes of the conventional cell."]}, "run_times": {"this_calculation": ["r²SCAN+D3 single point (14 atoms, 36 k-points, spin-polarised): 10 s on 4 vCPUs (AMD EPYC).", "r²SCAN+D3 single point (14 atoms, 180 k-points): 5 s on 16 vCPUs (AMD EPYC).", "r²SCAN+D3 relaxation (14 atoms, 36 k-points, 5 steps): 12 s on 4 vCPUs (AMD EPYC).", "r²SCAN+D3 single point with band energies (14 atoms, 36 k-points, bands at 107 k-points): 9 s on 16 vCPUs (Intel Xeon).", "r²SCAN+D3 single point with band energies, 2 runs (14 atoms, 36 k-points): 5 s (bands at 11 k-points) and 7 s (bands at 21 k-points) on 4 vCPUs (AMD EPYC).", "s-dftd3, D3 dispersion energies at several volumes (14 atoms): 1 s on 4 vCPUs (AMD EPYC).", "Together these used 6.1 vCPU-minutes."]}}